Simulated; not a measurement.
{"formula": "CeNiSnH", "space_group": "Pnma", "property": "Bader charges", "method": {"name": "r²SCAN, with Bader's analysis of the density", "program": "our DFT code", "known_error": "In our tests on over 100 crystals, our DFT code's and VASP's mean charges of an element differed by 0.01 e in the median, and by about 0.3 e at most, in perchlorates, where our DFT code's match a calculation with all the electrons."}, "notes": ["A Bader charge is not an oxidation state: in a salt it's usually smaller, and in an alloy it also counts how the atoms share the space.", "Our own script averages the atoms' charges, and gives any maximum of the density on a bond between two like atoms of a non-metal or metalloid to those atoms.", "Electrons between the atoms, as in an electride, count as an atom's unless the density has a maximum there.", "The values leave out spin–orbit coupling.", "The remaining notes are on the crystal's structure and ground state.", "A measured crystal that otherwise matches it is reported with a distortion to a lower symmetry, which the calculated one lacks.", "r²SCAN leaves the 4f electron of trivalent Ce at the Fermi level, which can make an insulator a metal. A partly filled 4f shell has several states in r²SCAN, and a calculation can end in one that is up to 0.1 eV per atom above the lowest.", "r²SCAN can give a metal moments that are too large, or that the real one lacks, and can choose the wrong order."], "values": {"mean_charges_e": {"Ce": 1.48, "Ni": -0.56, "Sn": -0.42, "H": -0.51}, "mean_basin_volumes_Å3": {"Ce": 20.4, "Ni": 16.5, "Sn": 24.7, "H": 5.8}}, "structure": {"cell": {"a": 7.226, "b": 4.414, "c": 8.444}, "sites": [["Ce", "4c", 0.0111, 0.25, 0.192], ["Ni", "4c", 0.281, 0.25, 0.9013], ["Sn", "4c", 0.16, 0.25, 0.5687], ["H", "4c", 0.0639, 0.25, 0.9207]], "relaxed_in": "r²SCAN", "starting_structure": "a measured one, of the deuterated compound, from the Crystallography Open Database"}, "ground_state": {"method": "r²SCAN", "program": "our DFT code", "energy_above_hull_meV_per_atom": 2, "magnetic_order": "antiferromagnetic"}, "notes_on_the_results": {"notes": ["The remaining notes are on the crystal's structure and ground state.", "The crystal's relaxation began in space group Pna2_1 with 16 atoms in the primitive cell, and ended within 0.03 Å of the higher symmetry of space group Pnma."]}, "run_times": {"this_property": ["Our DFT code, r²SCAN single point with Bader charges (16 atoms, 320 k-points, spin-polarised): 5.0 min on 16 vCPUs (AMD EPYC)."]}}